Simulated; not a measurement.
{"formula": "DyMoO4Cl", "space_group": "C2/m", "property": "point defect", "of": {"defect": "N on O's site", "site": ["O", "8j", 0.1997, 0.3106, 0.1529]}, "method": {"name": "HSE06 supercell at one k-point, with the atoms held where r²SCAN left them after a search in PBEsol, and corrected for its size", "program": "VASP 6.6.1, with our DFT code for the band gap and the permittivities, and pydefect 0.10.1 for the correction", "known_error": "Only two deep acceptors' levels were checked, which were 0.06 and 0.13 eV deeper than measured; it binds localised holes less deeply than our study in r²SCAN, by up to 2 eV in the widest gaps."}, "notes": ["Charges from +1 to −1 were calculated, in a supercell of 56 atoms whose images lie 9.9 Å apart. There, at one mean-value k-point, away from Γ, VASP relaxed twelve defect structures with PBEsol, and then, with r²SCAN, the best at each charge that the defect held. A relaxation stops, often at its first step in the second functional, once it is predicted to gain under 4 meV more in the first or 8 meV in the second, and that gain is counted. One that runs out of steps may have up to 50 meV left. The size correction (after Kumagai and Oba) uses a static permittivity of 8.2 to 9.9 by axis. Of three sites it is on the one that is lowest at a charge of −1, by 0.21 and 0.24 eV in PBEsol. Its other charges were started only there, and on another site its levels may differ.", "Only the nearest neighbours are listed, so longer bonds may be left out.", "In such a compound of Mo, HSE06's gap may be too wide as well as too narrow, and the levels' depths err with it.", "The remaining notes are on the crystal's structure and ground state.", "Dy is calculated as trivalent, with its 4f electrons held in the core, so their moment and levels are left out. Its PAW file is pslibrary's, regenerated with an added f projector that was set by agreement with VASP.", "The gap in r²SCAN is usually too narrow, but the 4f levels that are left out, above all Pr's and Tb's, can really lie inside a wide gap, and make the real one narrower still."], "caution": "Some of these results are doubtful; see the notes after them.", "structure": {"cell": {"a": 10.223, "b": 7.224, "c": 6.82, "beta": 107.25}, "sites": [["Dy", "4i", 0.2229, 0, 0.1105], ["Mo", "4i", 0.3625, 0, 0.7315], ["O", "4i", 0.2953, 0, 0.4654], ["O", "4i", 0.4584, 0, 0.2007], ["O", "8j", 0.1997, 0.3106, 0.1529], ["Cl", "4i", 0.0092, 0, 0.7636]], "relaxed_in": "r²SCAN", "starting_structure": "a calculated one from the Materials Project"}, "values": {"host_band_gap_eV": 3.8, "stable_charges": [1, -1], "transition_levels": [{"charges": "+1/-1", "above_valence_band_eV": 1.53, "below_conduction_band_eV": 2.27}]}, "ground_state": {"method": "r²SCAN", "program": "our DFT code", "energy_above_hull_meV_per_atom": 0, "magnetic_order_without_4f_moments": "none"}, "notes_on_the_results": {"notes": ["VASP then ran HSE06 on four of the defect's structures and on the perfect cell, with the atoms held. Those are the states that were stable in r²SCAN or might become so, and the hybrid hasn't tested any other charge. The valence-band top is the perfect cell's highest level, moved by r²SCAN's step from its k-point to the true top, and the gap of 3.8 eV is HSE06's by our DFT code. The 4f electrons of Dy are held in the core, so any band edge, level or trapping that they would bring is left out.", "As the Fermi level rises through the gap, the defect's charge goes from +1 to −1. (+1/−1) lies 1.53 eV above the valence-band top and 2.27 eV below the conduction-band bottom. It takes more than one electron at once (negative U), and there the charge 0 lies 0.29 eV higher.", "Counting from the valence-band top, the study from r²SCAN's energies, in the same gap, has (+1/0) unsettled at 1.29 eV; (0/−1) at 1.54 eV. That study's energy at a charge of 0 isn't plain r²SCAN's, whose self-interaction tends to spread a carrier. The trapped hole's energy is taken from its orbital, as calculated in the same structure without that carrier.", "At a charge of −1, it has 1 Mo at 1.74 Å and 2 Dy at 2.28 to 2.50 Å, where O had 1 Mo at 1.79 Å and 2 Dy at 2.28 to 2.56 Å. At a charge of +1, it has 1 Cl at 1.75 Å, 1 Mo at 1.91 Å and 1 Dy at 2.43 Å, where O had 1 Mo at 1.79 Å and 1 Dy at 2.28 Å, and lies 0.4 Å off the site, and one Cl atom has moved 1.3 Å towards the defect's site.", "At a charge of 0, HSE06 leaves a force of 1.0 eV/Å, net of any in the perfect cell, on an atom of a localised state that misses being stable by 0.29 eV, so that state might gain up to some tenths of an eV by relaxing. With self-interaction taken out, the study in r²SCAN traps a hole 1.54 eV from the valence-band top, at a charge of 0. Methods can differ by half an eV or more on such a carrier, even on one structure."]}, "run_times": {"this_property": ["Our DFT code, r²SCAN single point (14 atoms, 48 k-points): 18 s on 4 vCPUs (Intel Xeon).", "Our DFT code, HSE06 single point with band energies (14 atoms, 48 k-points, bands at 5 k-points): 2.0 min on 16 vCPUs (Intel Xeon).", "Our DFT code, r²SCAN single point with band energies (14 atoms, 84 k-points, bands at 4 k-points): 22 s on 4 vCPUs (Intel Xeon).", "Our DFT code, r²SCAN DFPT Γ-point phonons, permittivity and Born charges with their ground state (14 atoms, 48 k-points): 9.4 min on 16 vCPUs (Intel Xeon).", "pydefect, finite-size charge corrections, 20 runs: 2 to 4 s each on 4 vCPUs, summing to 48 s.", "Its runs, timed or not, include those on the perfect crystal, and the semilocal search for the defect's structures."]}}